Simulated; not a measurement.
{"formula": "AgBiS2", "space_group": "C2/c", "property": "electric field gradients and quadrupole couplings", "method": {"name": "r²SCAN", "program": "dft", "known_error": "In our tests on 74 crystals, 83 quadrupole couplings of various elements lay typically 10% from the measured ones, and within 25% four times in five, though small ones can be far off."}, "notes": ["The gradients are for atoms at rest. Vzz is the tensor's principal value of largest size. A coupling is the size of eQVzz/h, for the isotope's tabulated quadrupole moment Q (Stone, IAEA, INDC(NDS)-0833, 2021, and for Bi arXiv:2503.19488). A site's number counts its element's sites in the structure's order. The gradients are calculated with harder PAW data than usual, which can change the gradients at elements other than Bi by about a tenth.", "Spin–orbit coupling is left out, which can move the gradients at and beside Bi. In our tests it moved some heavy elements' by next to nothing, and Bi's in Bi₂Se₃ by over half.", "The remaining notes are on the crystal's structure and ground state.", "r²SCAN puts Cu's and Ag's filled d levels too high, so such a compound's gap is typically 0.6 to 1.1 eV too narrow, and can close.", "With spin–orbit coupling a gap in r²SCAN is usually too narrow, so it needn't be nearer the real one than the gap without."], "values": {"sites": {"Ag1": {"Vzz_1e21_V_per_m2": -17.6, "asymmetry": 0.45}, "Ag2": {"Vzz_1e21_V_per_m2": -7.21, "asymmetry": 0.27}, "Bi": {"Vzz_1e21_V_per_m2": -21.6, "asymmetry": 0.6, "Vzz_axis": "at 50° to its shortest bond (to S)", "isotope": "209Bi", "quadrupole_coupling_size_MHz": 221, "highest_NQR_line_MHz": 35.7}, "S1": {"Vzz_1e21_V_per_m2": 5.21, "asymmetry": 0.48, "isotope": "33S", "quadrupole_coupling_size_MHz": 8.75, "highest_NQR_line_MHz": 4.54}, "S2": {"Vzz_1e21_V_per_m2": -6.79, "asymmetry": 0.66, "isotope": "33S", "quadrupole_coupling_size_MHz": 11.4, "highest_NQR_line_MHz": 6.1}}}, "structure": {"cell": {"a": 13, "b": 4.301, "c": 13.705, "beta": 99.47}, "sites": [["Ag", "4a", 0, 0, 0], ["Ag", "4e", 0, 0.5139, 0.25], ["Bi", "8f", 0.2475, 0.0273, 0.3752], ["S", "8f", 0.108, 0.3628, 0.9227], ["S", "8f", 0.1366, 0.1076, 0.1952]], "relaxed_in": "r²SCAN", "starting_structure": "a calculated one from the Alexandria database"}, "ground_state": {"method": "r²SCAN", "program": "dft", "energy_above_hull_meV_per_atom": 10, "magnetic_order": "none"}, "notes_on_the_results": {"notes": ["By Löwdin's projections, Bi's p orbital along the axis of Vzz holds 0.82 electrons, and the two across it 0.72 each on average. These counts move charge from anions to cations, so they compare only between sites with like neighbours, and to about 0.03 electron. In our tests an imbalance of under 0.2 electron followed the gradient poorly.", "The remaining notes are on the crystal's structure and ground state.", "The crystal lies 10 meV per atom above another structure of this formula, one from our own calculations in space group P3_121."]}, "run_times": {"this_property": ["r²SCAN single point with electric field gradients (16 atoms, 108 k-points, 800 eV cutoff): 22 s on 16 vCPUs (AMD EPYC).", "r²SCAN single point (16 atoms, 108 k-points): 13 s on 16 vCPUs (AMD EPYC).", "Together these used 9.3 vCPU-minutes."]}}